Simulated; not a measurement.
{"formula": "AgInGa4", "space_group": "C2/m", "property": "optical response and colour of a metal", "method": {"name": "r²SCAN", "program": "dft", "known_error": "In our tests on 21 metals, its reflectance near 633 nm missed the measured one by 4 percentage points in the median, but by 19 to 28 in copper, TiN and AuAl₂, and in an earlier test by 38 in VN."}, "notes": ["The spectrum is that of independent particles, without local fields or spin–orbit coupling. The free electrons' damping isn't calculated, but taken as 0.1 eV. The transitions between bands are smeared by 0.1 eV, and their lifetimes, which would smooth peaks and dips, are left out.", "A reflectance is a flat surface's at normal incidence, and the colour is that of its mirror reflection in daylight. They and ε are means over polarisations. The film is free-standing and has that mean ε, and the sunlight is AM1.5G. The sphere is far smaller than the wavelength, and a value for a range is a mean over photon energy.", "The lowest plasmon is taken as the first energy at which ε₁ rises through zero with an ε₂ under 2, or under 5 if that zero is sharp. The strongest peak of energy loss can lie far higher. Over 8 eV ε₁ often grazes zero, so the plasmon can be many eV wide, and another zero could have counted. Its energy hasn't been tested against measurement."], "values": {"unscreened_plasma_energy_of_free_electrons_eV": 6.41, "least_unscreened_plasma_energy_over_polarisations_eV": 5.37, "polarisation_of_plasmon_and_onset": "in the direction in which the crystal conducts best", "lowest_plasmon_eV": 12.72, "interband_onset_eV": null, "reflectance_percent": {"450 nm": 83, "550 nm": 83, "633 nm": 82, "650 nm": 82}, "permittivity_at_633_nm": {"ε1": -35, "ε2": 29}, "interband_ε2": {"0.5 eV": 232, "0.75 eV": 146, "1 eV": 86, "1.25 eV": 57, "1.5 eV": 41, "2 eV": 27, "3 eV": 9.4, "5 eV": 2.3}, "plasmonic_quality_−ε1/ε2_at_633_nm": 1.2, "colour_CIELAB": {"L*": 93, "a*": 0, "b*": 0, "C*": 0}, "sunlight_absorbed_by_an_opaque_piece_percent": 16, "daylight_through_a_10_nm_film_percent": 11, "width_of_hyperbolic_range_eV": 0.0, "absorption_of_a_small_sphere_in_water_um2_per_um3": {"400 to 700 nm": 5.3, "700 to 1350 nm": 1.5}, "mean_interband_ε2_from_800_to_2500_nm": 102}, "structure": {"cell": {"a": 12.872, "b": 5.66, "c": 6.546, "beta": 100.76}, "sites": [["Ag", "4i", 0.0795, 0, 0.3654], ["In", "4i", 0.332, 0, 0.6644], ["Ga", "4g", 0, 0.2655, 0], ["Ga", "4i", 0.2012, 0, 0.0628], ["Ga", "8j", 0.1262, 0.2621, 0.7186]], "relaxed_in": "r²SCAN", "starting_structure": "a calculated one from the Alexandria database"}, "ground_state": {"method": "r²SCAN", "program": "dft", "energy_above_hull_meV_per_atom": 100, "magnetic_order": "none"}, "notes_on_the_results": {"notes": ["The free electrons' plasma energy is 6.41 eV (7.6 along b, 6.1 at 32° from a and 5.4 at 43° from c). The plasmon is given for light polarised in the direction in which the crystal conducts best. With the transitions between bands, the lowest plasmon lies at 12.72 eV, where that polarisation's ε₁ rises through zero and ε₂, with the free electrons' part, is 0.37.", "For light polarised in the direction in which the crystal conducts best, the ε₂ of the transitions between bands is already over 1 at 0.3 eV, the lowest energy that is looked at, so no onset is given. A clear window, in which it stays under 1 just above the plasmon, is looked for only where the plasmon lies under 5 eV.", "At 633 nm, by axis, ε is −46 + 18i along b, −34 + 27i at 24° from a and −23 + 41i at 35° from c. Depending on the polarisation, the reflectance runs from 75 to 90%, a contrast of 15 points.", "The absorption of a small sphere of it in water has no strong, clear peak between 0.5 and 5 eV, but rises to 92 μm² per μm³ by 5 eV. The sphere's plasmon needs ε₁ near −3.5 and a small ε₂."]}, "run_times": {"this_property": ["r²SCAN single point with independent-particle optics (12 atoms, 288 k-points, 144-point k-mesh for the optics, 154 bands, k·p interpolation between the k-points): 68 s on 16 vCPUs (AMD EPYC)."]}}